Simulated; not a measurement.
{"formula": "RbNiBr3", "space_group": "P6_3/mmc", "property": "refractive index and optical absorption", "method": {"name": "r²SCAN+U+rVV10 by independent particles, moved to HSE06's gap, without excitons, local fields, phonons or spin–orbit coupling", "program": "dft", "known_error": "We have no test on magnets, and in our tests on 54 other crystals with direct gaps over 1.2 eV, it missed the refractive index measured below the gap by 3% on average."}, "notes": ["In a magnet one shift for all transitions is crude, and those within an ion's own shell, which colour many such crystals, are missing.", "The onsets share the error of HSE06's gap. In our tests on 44 magnetic insulators of 3d metals, HSE06 missed the measured gap, mostly an edge of absorption, by 0.7 eV on average, and was usually too wide.", "The remaining notes are on the crystal's structure and ground state.", "In our tests on five chlorides and bromides, the gap in r²SCAN with a U was up to 1.5 eV too narrow.", "r²SCAN+U+rVV10 can choose the wrong magnetic order, or give one to a crystal that really has none."], "caution": "Some of these results are doubtful; see the notes after them.", "values": {"refractive_index_at_long_wavelengths": 1.88, "electronic_permittivity": 3.53, "refractive_index_at_589_nm": 1.93, "refractive_index_at_589_nm_by_polarisation": {"across c": 1.92, "along c": 1.95}, "birefringence_at_long_wavelengths": 0.026, "birefringence_at_589_nm": 0.028, "abbe_number": 22, "onset_of_direct_absorption_at_1_per_μm_eV": 3.73, "onset_above_band_gap_eV": 0.11, "onset_of_direct_absorption_at_10_per_μm_eV": 3.91, "direct_absorption_at_589_nm_per_μm": 0, "efficiency_of_an_ideal_solar_cell_0.5_μm_thick_by_direct_absorption_percent": 0.5}, "structure": {"cell": {"a": 7.283, "c": 6.185}, "sites": [["Rb", "2c", "1/3", "2/3", 0.25], ["Ni", "2a", 0, 0, 0], ["Br", "6h", 0.8385, 0.677, 0.25]], "relaxed_in": "r²SCAN+U+rVV10 (U = 2.4 eV on Ni)", "starting_structure": "a measured one from the Crystallography Open Database"}, "ground_state": {"method": "r²SCAN+U+rVV10", "program": "dft", "energy_above_hull_meV_per_atom": 0, "magnetic_order": "antiferromagnetic"}, "notes_on_the_results": {"notes": ["Every transition is moved up by 0.93 eV, which makes the least direct gap 3.63 eV, as in HSE06. That is also its band gap.", "The transition across r²SCAN+U+rVV10's least direct gap is forbidden or nearly so: its Kane energy 2|p|²/m is under 0.01 eV. The first transition at that point whose mean Kane energy is 1 eV or more lies 2.43 eV higher.", "The polarisations' onsets lie close together: their spread, from where one reaches 1 per μm to where all do, is 0.07 eV.", "Up to 11 eV, the mean ε₂, smoothed, has peaks of 2.3 at 4.2 eV, 2.6 at 6.1 eV, 5.3 at 8.9 eV and 5.6 at 9.5 eV.", "The order of its spins splits polarisations that the given structure makes alike, so the spread of the onsets is unsure, and the birefringence may owe something to that order."]}, "run_times": {"this_property": ["HSE06 single point with band energies (20 atoms, 18 k-points, bands at 8 k-points, spin-polarised): 48 s on 32 vCPUs (AMD EPYC).", "r²SCAN+U+rVV10 single point with independent-particle optics, 2 runs (20 atoms, 108 k-points, spin-polarised): 59 s (1 k-point for the optics, 63 empty bands) and 24 min (121 empty bands) on 16 vCPUs.", "Together these used 7.1 vCPU-hours."]}}